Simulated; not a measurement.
{"formula": "Cr3S4", "space_group": "Fd-3m", "property": "optical response and colour of a metal", "method": {"name": "r²SCAN", "program": "dft", "known_error": "In our tests on 21 metals, its reflectance near 633 nm missed the measured one by 4 percentage points in the median, but by 19 to 28 in copper, TiN and AuAl₂, and in an earlier test by 38 in VN."}, "notes": ["The spectrum is that of independent particles, without local fields or spin–orbit coupling. The free electrons' damping isn't calculated, but taken as 0.1 eV. The transitions between bands are smeared by 0.1 eV, and their lifetimes, which would smooth peaks and dips, are left out.", "A reflectance is a flat surface's at normal incidence, and the colour is that of its mirror reflection in daylight. They and ε are means over polarisations. The film is free-standing and has that mean ε, and the sunlight is AM1.5G. The sphere is far smaller than the wavelength, and a value for a range is a mean over photon energy. The dip is the lowest clear local minimum from 390 to 750 nm, and its place is only rough.", "These are the figures of the magnetic order that is given, and can change much with that order. The plasma energy and colour can be far off if the moments are false.", "The lowest plasmon is taken as the first energy at which ε₁ rises through zero with an ε₂ under 2, or under 5 if that zero is sharp. The strongest peak of energy loss can lie far higher. Over 8 eV ε₁ often grazes zero, so the plasmon can be many eV wide, and another zero could have counted. Its energy hasn't been tested against measurement.", "The remaining notes are on the crystal's structure and ground state.", "Without a U, r²SCAN can turn an insulating sulfide or selenide with moments into a metal, as r²SCAN did GaV₄S₈ in our tests, though most such metals had no gap in HSE06 either.", "r²SCAN can give a metal moments that are too large, or that the real one lacks, and can choose the wrong order.", "r²SCAN's large moments on Cr made several metals' volumes over 5% too large in our tests."], "caution": "The crystal's structure or ground state is in some doubt; see the notes after the results.", "values": {"unscreened_plasma_energy_of_free_electrons_eV": 1.91, "lowest_plasmon_eV": 20.43, "interband_onset_eV": null, "reflectance_percent": {"450 nm": 21, "550 nm": 29, "633 nm": 33, "650 nm": 35}, "permittivity_at_633_nm": {"ε1": 4.4, "ε2": 8.5}, "dip_in_reflectance": {"wavelength_nm": 460, "reflectance_percent": 21}, "interband_ε2": {"0.5 eV": 11, "0.75 eV": 2.8, "1 eV": 1.4, "1.25 eV": 3.8, "1.5 eV": 9.4, "2 eV": 8.0, "3 eV": 3.7, "5 eV": 6.4}, "colour_CIELAB": {"L*": 61, "a*": 1, "b*": 12, "C*": 12}, "sunlight_absorbed_by_an_opaque_piece_percent": 68, "daylight_through_a_10_nm_film_percent": 52, "absorption_of_a_small_sphere_in_water_um2_per_um3": {"400 to 700 nm": 14, "700 to 1350 nm": 4.4}, "mean_interband_ε2_from_800_to_2500_nm": 4.5}, "structure": {"origin_choice": 2, "cell": {"a": 10.061}, "sites": [["Cr", "8a", 0.125, 0.125, 0.125], ["Cr", "16d", 0.5, 0.5, 0.5], ["S", "32e", 0.2596, 0.2596, 0.2596]], "relaxed_in": "r²SCAN", "starting_structure": "a calculated one from the Open Quantum Materials Database"}, "ground_state": {"method": "r²SCAN", "program": "dft", "energy_above_hull_meV_per_atom": 24, "magnetic_order": "ferromagnetic"}, "notes_on_the_results": {"notes": ["The mean ε₁ first rises through zero at 0.82 eV, but with an ε₂ of 3.0 that is too damped to count as a plasmon. With such a loss a zero counts only if its width is under a fifth of its energy, and this one's width is 0.18 eV, which depends on the assumed damping. The lowest zero that is sharp, or has little loss, is the plasmon at 20.43 eV.", "Up to 8 eV, the mean ε₂ of the transitions between bands has local peaks of 10 at 1.7 eV, 8.5 at 3.8 eV and 7.5 at 6.2 eV. It is already over 1 at 0.3 eV, the lowest energy that is looked at, so no onset is given. A clear window, in which it stays under 1 just above the plasmon, is looked for only where the plasmon lies under 5 eV.", "Between 0.5 and 5 eV, a small sphere of it in water absorbs with its most prominent peak at 0.75 eV, where its cross-section for each volume is 21 μm² per μm³ and ε is −2.8 + 3.6i. By 5 eV that cross-section has risen further, to 40. The sphere's plasmon needs ε₁ near −3.5 and a small ε₂.", "The remaining notes are on the crystal's structure and ground state.", "The crystal lies 24 meV per atom above another structure of this formula, one from the Materials Project in space group C2/m.", "The Cr ions lie on a symmetry axis and, by a rough count from the net moment, may have their d level partly filled, and no run started from a Jahn–Teller distortion that alternates from ion to ion. So r²SCAN could have missed a gap that needs such a distortion, or an order of the orbitals or charges."]}, "run_times": {"this_property": ["r²SCAN single point with independent-particle optics (14 atoms, 7×7×7 k-mesh, 183 bands, k·p interpolation between the k-points, spin-polarised): 2.3 min on 4 vCPUs (AMD EPYC)."]}}